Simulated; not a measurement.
{"formula": "La2MgPt4Sn3", "space_group": "P-4m2", "property": "plasma frequency and Fermi velocity", "method": {"name": "r²SCAN", "program": "The DFT code and BoltzTraP2 26.3.1", "known_error": "In our tests on 28 metals, its plasma frequencies missed the measured ones by 13% in the median and were mostly too high, most of all in the magnets Fe and FeSn, at 1.7 and 2.6 times the measured."}, "notes": ["BoltzTraP2 interpolated the bands from 1470 irreducible k-points. The sums over the Fermi surface are at 300 K, without spin–orbit coupling. The plasma frequency is Drude's, unscreened. All electrons are taken to have one mean free path λ, which isn't calculated. Correlations that make electrons heavier are left out."], "values": {"plasma_frequency_eV": 3.65, "rms_fermi_velocity_1e5_m_per_s": 4.82, "resistivity_times_mean_free_path_1e-16_ohm_m2": 19.2, "lowest_plasma_frequency_eV": 2.33, "highest_plasma_frequency_eV": 4.16, "resistivity_times_mean_free_path_along_best_axis_1e-16_ohm_m2": 15.0, "resistivity_times_mean_free_path_along_worst_axis_1e-16_ohm_m2": 44.8}, "structure": {"cell": {"a": 4.576, "c": 10.713}, "sites": [["La", "2g", 0, 0.5, 0.2571], ["Mg", "1a", 0, 0, 0], ["Pt", "1c", 0.5, 0.5, 0.5], ["Pt", "1d", 0, 0, 0.5], ["Pt", "2g", 0, 0.5, 0.8708], ["Sn", "1b", 0.5, 0.5, 0], ["Sn", "2g", 0, 0.5, 0.6282]], "relaxed_in": "r²SCAN", "starting_structure": "a calculated one from the Alexandria database"}, "ground_state": {"method": "r²SCAN", "program": "dft", "energy_above_hull_meV_per_atom": 44, "magnetic_order": "none"}, "notes_on_the_results": {"notes": ["The plasma frequency is 4.16 eV in the ab plane and 2.33 along c, with a root mean square of 3.65. On their own k-mesh, these sums have 0.49 states per eV and atom at the Fermi level.", "The resistivity times λ is 15.0 × 10⁻¹⁶ Ω m² in the ab plane and 44.8 along c, with a harmonic mean of 19.2."]}, "run_times": {"this_property": ["r²SCAN single point with band energies (10 atoms, 196 k-points, bands at 40 k-points): 26 s on 4 vCPUs (AMD EPYC).", "r²SCAN single point with band energies, 9 runs (10 atoms, 196 k-points): from 17 s (bands at 228 k-points) to 55 s (bands at 320 k-points) on 16 vCPUs, summing to 5.5 min.", "BoltzTraP2, band interpolation and Boltzmann transport, 5 runs (10 atoms, 8 bands): from 4 s (40 irreducible k-points) to 21 s (1,470 irreducible k-points) on 4 vCPUs (AMD EPYC), summing to 42 s.", "Together these used 93 vCPU-minutes."]}}